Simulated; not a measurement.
{"formula": "Ca3Be2(HPO4)2(PO4)2·4H2O", "space_group": "P2_1/c", "property": "orbital make-up of the electronic states", "method": {"name": "r²SCAN, with Löwdin's projections of the states", "program": "our DFT code", "known_error": "In our tests on 61 crystals, our DFT code and VASP agreed within 0.05 eV on a centre and 1 point on a share nine times in ten, but another choice of orbitals often changes a share by 10 to 60% of itself, and typically moves a centre by 0.1 eV, or by 0.3 for an early metal's d and 0.7 for a metal's p."}, "notes": ["Our DFT code projects the states on free atoms' orbitals, made orthogonal by Löwdin's method, and our own script averages over energy, so counts and shares are approximate.", "A shell's centre is the mean energy of the middle 80% of its filled states, over all its element's atoms, and its marks are the means around their 10% and 90% points. Its count includes its share of the bonds, so a formally empty shell has one too.", "What a shell has below the lowest energy that is counted, as in the 2s bands of N, O and F, is left out, so its count can be short.", "Energies are from the valence-band top, and states are counted down to −12 eV. A shell may have gaps between its marks, so its centre is a mean and needn't be a level. Weight in a distant band can pull a mark far out, and the centre too.", "The shares of the highest filled and the lowest empty state are means over any states that are degenerate with them. Those within 0.3 eV can differ, since a flatter band nearby can outweigh that state.", "The empty d shell of Ca is projected on for the shares, and not for the counts.", "The d shell of Ca is wide enough to take in part of the neighbours' states, so its weight in the filled states can be too high.", "The remaining notes are on the crystal's structure and ground state.", "The gap in r²SCAN is typically 20 to 30% too narrow, by our tests."], "caution": "Some of these results are doubtful; see the notes after them.", "structure": {"cell": {"a": 7.042, "b": 15.016, "c": 7.323, "beta": 96.23}, "sites": [["Ca", "2a", 0, 0, 0], ["Ca", "4e", 0.045, 0.1965, 0.3601], ["Be", "4e", 0.4483, 0.7094, 0.1275], ["H", "4e", 0.1703, 0.5169, 0.144], ["H", "4e", 0.2669, 0.0225, 0.3707], ["H", "4e", 0.2753, 0.5836, 0.2791], ["H", "4e", 0.3726, 0.0839, 0.521], ["H", "4e", 0.4721, 0.562, 0.6246], ["P", "4e", 0.2341, 0.6516, 0.7911], ["P", "4e", 0.3518, 0.1514, 0.0237], ["O", "4e", 0.0359, 0.6722, 0.8468], ["O", "4e", 0.1464, 0.5626, 0.2353], ["O", "4e", 0.1488, 0.1404, 0.0729], ["O", "4e", 0.2459, 0.0625, 0.4727], ["O", "4e", 0.2433, 0.562, 0.6895], ["O", "4e", 0.2713, 0.7278, 0.6561], ["O", "4e", 0.3578, 0.2379, 0.9118], ["O", "4e", 0.3899, 0.6461, 0.9549], ["O", "4e", 0.3918, 0.0702, 0.8973], ["O", "4e", 0.4967, 0.6483, 0.311]], "relaxed_in": "r²SCAN", "starting_structure": "a calculated one from the Materials Project"}, "values": {"filled_shells": {"H 1s": {"electrons_per_atom": 0.4, "centre_eV": -6.79, "lower_mark_eV": -8.3, "upper_mark_eV": -3.9}, "P 3p": {"electrons_per_atom": 1.1, "centre_eV": -4.99, "lower_mark_eV": -7.0, "upper_mark_eV": -2.7}, "O 2p": {"electrons_per_atom": 5.1, "centre_eV": -2.92, "lower_mark_eV": -6.8, "upper_mark_eV": -0.6}}, "shares_within_0.3_eV_of_the_valence_band_top_percent": {"O 2p": 98, "Ca 3d": 1, "the rest": 1}, "shares_within_0.3_eV_of_the_conduction_band_bottom_percent": {"H 1s": 20, "O 2p": 3, "Ca 3d": 2, "the rest": 74}, "shares_of_the_highest_filled_state_percent": {"O 2p": 99, "the rest": 1}, "shares_of_the_lowest_empty_state_percent": {"H 1s": 20, "Ca 3d": 2, "O 2p": 1, "the rest": 77}}, "ground_state": {"method": "r²SCAN", "program": "our DFT code", "energy_above_hull_meV_per_atom": 0, "magnetic_order": "none"}, "notes_on_the_results": {"notes": ["The rest of the states lies in shells that aren't named, such as most elements' outer s, or in no orbital, as between the atoms. At the conduction-band bottom it is so large that the named shells are a poor description. Most metals' empty p shells aren't projected on, so their neighbours' counts and shares take in part of that weight."]}, "run_times": {"this_property": ["Our DFT code, r²SCAN single point with density of states, 2 runs (78 atoms, 48 k-points, 256-point k-mesh for the density of states): 2.5 to 4.5 min each on 16 vCPUs.", "Of these, the runs added for the analysis of the shells (methods run: r²SCAN) used 73 vCPU-minutes.", "Of these, the runs added for the analysis of the band edges (methods run: r²SCAN) used 39 vCPU-minutes.", "A calculation may also rest on runs that weren't added for it."]}}